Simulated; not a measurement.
{"formula": "Rb2Bi2(SeO3)3F2", "space_group": "Cm", "property": "point defect", "of": {"defect": "F vacancy"}, "method": {"name": "r²SCAN supercell at one k-point, searched from several starting structures in PBEsol, corrected for its size, and set against HSE06's band edges", "program": "VASP 6.6.1, with our DFT code for the band edges and the permittivity, and pydefect 0.10.1 for the correction", "known_error": "Seven anion vacancies' levels were 0.6 eV from measured ones on average; formation energies were 0.5 eV off for Schottky and Frenkel pairs, nearly all in halides, and a like calculation of neutral oxygen vacancies was 0.8 eV off."}, "notes": ["Charges from +1 to −3 were calculated, in a supercell of 54 atoms whose images lie 9.8 Å apart. There, at one mean-value k-point, away from Γ, VASP relaxed 13 defect structures with PBEsol, and then, with r²SCAN, the best at each charge that the defect held. A relaxation stops, often at its first step in the second functional, once it is predicted to gain under 4 meV more in the first or 8 meV in the second, and that gain is counted. One that runs out of steps may have up to 50 meV left. The size correction (after Kumagai and Oba) uses a static permittivity of 11 to 39 by axis.", "In such a compound of Bi, HSE06's gap may be too wide as well as too narrow, and the levels' depths err with it. The edges' error also passes into the formation energies of charged states, and of those with a shallow or localised carrier.", "The remaining notes are on the crystal's structure and ground state.", "With spin–orbit coupling a gap in r²SCAN is usually too narrow, so it needn't be nearer the real one than the gap without."], "caution": "Some of these results are doubtful; see the notes after them.", "structure": {"cell": {"a": 13.189, "b": 5.971, "c": 7.719, "beta": 92.91}, "sites": [["Rb", "2a", 0, 0, 0], ["Rb", "2a", 0.4246, 0, 0.3419], ["Bi", "2a", 0.1151, 0, 0.5226], ["Bi", "2a", 0.7115, 0, 0.1821], ["Se", "2a", 0.3088, 0, 0.8973], ["Se", "2a", 0.6117, 0, 0.7498], ["Se", "2a", 0.8432, 0, 0.5623], ["O", "2a", 0.1878, 0, 0.8135], ["O", "2a", 0.5843, 0, 0.9635], ["O", "2a", 0.9415, 0, 0.4246], ["O", "4b", 0.0378, 0.2849, 0.6683], ["O", "4b", 0.2723, 0.2842, 0.4775], ["O", "4b", 0.3092, 0.2237, 0.0357], ["F", "4b", 0.0973, 0.2522, 0.2669]], "relaxed_in": "r²SCAN", "starting_structure": "a measured one from the Crystallography Open Database"}, "values": {"host_band_gap_eV": 4.53, "stable_charges": [1, -1], "further_charges_may_be_stable": true, "transition_levels": [{"charges": "+1/-1", "above_valence_band_eV": 2.88, "below_conduction_band_eV": 1.65}], "formation_energy_with_fermi_level_at_valence_band_top_eV": {"+1": -1.35, "0": 1.66, "-1": 4.41}, "formation_energy_with_fermi_level_in_mid_gap_eV": 0.92, "growth_for_these_energies": {"favours_the_defect": "most", "chemical_potentials_from_elements_at_0_K_eV": {"F": -3.33}, "in_equilibrium_with": ["elemental Se", "solid Bi₂O₂(SeO₃) from the Materials Project", "solid Rb₂SeO₄ from the Materials Project"]}, "opposite_growth": {"chemical_potentials_from_elements_at_0_K_eV": {"F": -2.69}, "in_equilibrium_with": ["O₂ gas at 1000 K and 1 bar", "elemental Se", "solid RbBi₂(SeO₃)F₅", "solid RbSeO₂F from Alexandria"], "adds_to_formation_energy_eV": 0.64}, "capture_of_a_carrier": {"charge_before": -1, "captures": "hole", "zero_phonon_line_eV": 2.75, "relaxation_energy_eV": 1.24, "mean_phonon_energy_meV": 33, "huang_rhys_factor": 37.5, "classical_barrier_to_nonradiative_capture_eV": 0.46, "emission_peak_if_radiative_eV": 1.51, "emission_width_at_300_K_eV": 0.63}}, "ground_state": {"method": "r²SCAN", "program": "our DFT code", "energy_above_hull_meV_per_atom": 0, "magnetic_order": "none"}, "notes_on_the_results": {"notes": ["Aligned by the mean electrostatic potential, HSE06's valence-band top lies 0.51 eV below r²SCAN's, and its conduction-band bottom 0.27 eV above r²SCAN's, whose gap is 3.75 eV with the supercell's settings. These values leave out spin–orbit coupling, which narrows the ground state's gap by 0.69 eV. Unless it is said below, a deep level stays put while those edges move, so its depth changes by that edge's shift.", "The level (+1/−1) takes more than one electron at once (negative U), and there the charge 0 lies 0.13 eV higher.", "At a charge of +1, its 2 nearest Bi (at first 2.23 to 2.48 Å away) move about 0.2 Å outwards. At a charge of −1, its 2 nearest Bi (at first 2.23 to 2.48 Å away) move by 0.3 to 0.5 Å inwards. At a charge of −3, its 2 nearest Bi (at first 2.23 to 2.48 Å away) move about 0.45 Å inwards.", "At a charge of −1 the defect can capture a hole from the valence-band top, which frees 2.75 eV. The atoms then move, by 7.7 amu^½ Å in mass-weighted distance, and give 1.24 eV to phonons, so the emission peaks at 1.51 eV. Of that relaxation, 0.42 eV is the correction for the cell's size, mostly for the ions' polarisation beyond it. The motion and its forces are only those within the cell. By the forces that set off that motion, the phonons' mean energy is 33 meV, and so the Huang–Rhys factor is 38. That makes the band 0.48 eV wide at half its height in the cold, and 0.63 eV at 300 K. The two states' parabolas cross 0.46 eV up, which is the classical barrier to capture without light. Any error in HSE06's gap passes into these energies. This capture is at the level (0/−1), 2.75 eV above the valence-band top and 1.78 eV below the conduction-band bottom. That isn't among the levels above, since the state at a charge of 0 misses being stable by 0.13 eV where it comes nearest. In that state, with one unpaired electron and 73% of the atoms' spin on one Bi, its 2 nearest Bi (at first 2.23 to 2.48 Å away) move by up to 0.1 Å outwards and 0.3 Å inwards. Stiff modes rule the phonons' mean energy, so the Huang–Rhys factor is a lower bound. The hole is taken from its band's edge, though by this method it first traps itself in this crystal, by 0.72 eV, which would lower the zero-phonon line by as much. In our tests in GaN, this method's emission peaks were 0.15 to 0.9 eV too low.", "At a charge of −3 the defect has more electrons than its kind usually holds. The extra electrons may be trapped on the host's atoms beside it, and no run shows whether they would be lower if trapped far away.", "At a charge of −3, but for the move of the conduction-band bottom to HSE06's, electrons are bound hardly more deeply than in the perfect crystal, if at all, and may lie on the host. So that charge isn't counted. Whether a charge more negative than −1 is stable isn't known, since that turns on an energy that this method can't give.", "These numbers aren't settled, and are only for information. With the Fermi level at the valence-band top, the formation energy came out at 8.09 eV at a charge of −2 and 11.43 eV at −3. Counted from the valence-band top, the runs put the level (−1/−3) at 3.51 eV.", "F₂ and O₂ are taken as no richer than at 1000 K and 1 bar, and all else is at 0 K. With the Fermi level less than 1.35 eV above the valence-band top, or less than 0.12 eV below the conduction-band bottom, its energy is below zero, so it would form until it had pushed the Fermi level back.", "The remaining notes are on the crystal's structure and ground state.", "Without spin–orbit coupling, a wide gap in r²SCAN of an oxide of Bi is typically within about 10% of the measured edge of absorption."]}, "run_times": {"this_property": ["Our DFT code, r²SCAN single point (18 atoms, 36 k-points): 13 s on 4 vCPUs (AMD EPYC).", "Our DFT code, HSE06 single point with band energies (18 atoms, 30 k-points, bands at 3 k-points): 82 s on 16 vCPUs (AMD EPYC).", "Our DFT code, r²SCAN single point with band energies (18 atoms, 75 k-points, bands at 4 k-points): 53 s on 4 vCPUs (Intel Xeon).", "Our DFT code, r²SCAN DFPT Γ-point phonons, permittivity and Born charges with their ground state (18 atoms, 36 k-points, further k-points of its own for the field's response): 70 s on 16 vCPUs (AMD EPYC).", "pydefect, finite-size charge corrections, 15 runs: 2 to 4 s each on 4 vCPUs, summing to 43 s.", "Its runs, timed or not, include those on the perfect crystal, and any on an element, but not those behind its hull of competing phases."]}}